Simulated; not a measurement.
{"formula": "LaOs4B4", "space_group": "P4_2/n", "property": "surface energy and work function", "of": {"face": "(0 0 1)", "termination": "Os2B2, with La at 0.43 Å beneath it as cut"}, "method": {"name": "r²SCAN on a slab", "program": "dft", "known_error": "In our r²SCAN tests, work functions were 0.2 eV too low on average and up to 0.7 (37 faces of 16 crystals), and five elements' mean surface energies within 21% of measurement; compounds' are untested."}, "notes": ["The surface stress is rough: in our test on one face of a metal, it went from 0.8 to 1.9 N/m with the mesh and the thickness.", "The slab is bare and stoichiometric. A learned potential (PET-OMat) chose its cut and starting positions, from which r²SCAN relaxed it. A reconstruction may have been missed, and no other thickness was tried.", "The values leave out spin–orbit coupling."], "structure": {"origin_choice": 2, "cell": {"a": 7.642, "c": 3.983}, "sites": [["La", "2a", 0.25, 0.25, 0.25], ["Os", "8g", 0.105, 0.6443, 0.1411], ["B", "8g", 0.031, 0.9143, 0.1416]], "relaxed_in": "r²SCAN", "starting_structure": "a calculated one from the Materials Project", "slab": {"atoms": 54, "thickness_A": 11.9, "surface_cell": {"a": 7.64, "b": 7.64, "gamma": 90.0}}}, "values": {"surface_energy_J_per_m2": 2.96, "work_function_eV": 4.09, "tensile_surface_stress_averaged_over_directions_N_per_m": 2.8, "outer_atoms_move_out_from_slab_middle_A": {"B": -0.18, "Os": -0.19}}, "ground_state": {"method": "r²SCAN", "program": "dft", "energy_above_hull_meV_per_atom": 0, "magnetic_order": "none"}, "notes_on_the_results": {"notes": ["The cut breaks 17.1 Os–Os (2.78 to 2.95 Å), 13.7 Os–B (2.18 Å), 6.9 La–B (2.94 Å), 6.9 La–Os (3.23 Å), 3.4 B–B (1.79 Å) and 3.4 La–La (3.98 Å) bonds per nm², besides 6.9 La–B (3.47 Å) contacts, for the two new faces together."]}, "run_times": {"this_property": ["The learned potential PET-OMat, first guess at the structure, which DFT may not use (18 atoms): 8 s on 4 vCPUs (Intel Xeon).", "The learned potential PET-OMat, screening and relaxations of candidate slabs, 3 runs (at most 112 atoms): from 86 s (1 face) to 7.7 min (13 faces) on 16 vCPUs (AMD EPYC), summing to 11 min.", "r²SCAN relaxation in a fixed cell, 5 runs (cell with vacuum): from 46 s (54 atoms, 25 k-points, 7 steps) to 1.9 min (72 atoms, 25 k-points, 8 steps) on 16 vCPUs, summing to 6.5 min.", "r²SCAN single point, 10 runs: from 21 s (18 atoms, 1,088 k-points) to 2.4 min (72 atoms, 56 k-points, cell with vacuum) on 16 vCPUs (AMD EPYC), summing to 9.7 min.", "Together these used 7.2 vCPU-hours.", "These runs were for 5 cuts of its faces together."]}}